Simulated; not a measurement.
{"formula": "KNaTiO3", "space_group": "C2/c", "property": "phonon spectrum", "method": {"name": "harmonic phonons by finite displacements in r²SCAN", "program": "The DFT code for the forces and phonopy 4.13 for the interpolation, with our own scripts for the force constants and sums", "known_error": "In our tests of r²SCAN on insulators without moments, the highest optical frequency at Γ, without any longitudinal shift, was typically 1.3% from the measured one (91 crystals) and the entropy at 298 K 1.2% (62), with nine in ten within about 6 and 4%, but one soft polar mode was 30% too low."}, "notes": ["The force constants are from frozen waves at 6 distinct wavevectors, on a superlattice that is at least 10 Å across.", "The LO–TO splitting is from Born charges and ε∞ found by perturbation theory with r²SCAN.", "The optical frequencies at Γ are without the shift of the longitudinal modes.", "The sums over the modes are given whether or not the crystal survives to each temperature, and leave out anharmonicity and thermal expansion.", "An instability between the calculated wavevectors could be missed, as could a weak one to a uniform strain.", "The Debye temperature is that of a Debye spectrum with the same mean frequency, and can lie far from the usual one, which rests on the sound waves.", "The dispersion's lines are in the reciprocal axes of the conventional cell, and run from Γ up to the wave that doubles the primitive cell. A point with * is interpolated, which is least sure for the lowest branches, and can make a real mode imaginary. At ζ = 0 the longitudinal modes have their shift for that direction.", "Wavevectors q are in the reciprocal axes of the conventional cell. After ≡ comes the shortest equivalent one.", "The remaining notes are on the crystal's structure and ground state.", "In a wide-gap oxide of Ti, V, Nb, Ta, Mo or W, the gap in r²SCAN is typically 0 to 15% below the measured edge of absorption, by our tests."], "values": {"has_imaginary_modes": false, "highest_frequency_cm-1": 866, "optical_frequencies_at_gamma_cm-1": [71, 100, 105, 125, 133, 135, 138, 158, 198, 212, 218, 225, 232, 239, 247, 252, 260, 285, 308, 342, 344, 359, 398, 416, 428, 456, 521, 596, 633, 646, 677, 768, 806], "highest_longitudinal_frequency_at_gamma_cm-1": 866, "frequencies_at_zone_boundary_cm-1": {"q = (0, 0, 1/2)": [56, 56, 94, 94, 111, 111, 133, 133, 136, 136, 205, 205, 220, 220, 229, 229, 263, 263, 274, 274, 295, 295, 321, 321, 419, 419, 455, 455, 506, 506, 632, 632, 692, 692, 786, 786], "q = (1, 0, 0) ≡ (0, 1, 0)": [65, 67, 87, 94, 101, 105, 122, 127, 132, 151, 181, 193, 207, 219, 225, 235, 236, 240, 242, 253, 295, 308, 326, 353, 361, 398, 415, 424, 449, 522, 600, 631, 657, 697, 823, 849], "q = (1/2, 1/2, 0)": [75, 80, 92, 101, 108, 111, 114, 130, 143, 157, 160, 191, 193, 230, 230, 241, 244, 250, 257, 258, 268, 308, 348, 364, 364, 407, 419, 422, 473, 519, 616, 640, 656, 688, 796, 812], "q = (1/2, 1/2, 1/2)": [91, 92, 98, 107, 111, 113, 132, 137, 140, 151, 168, 183, 221, 225, 232, 243, 255, 265, 268, 281, 306, 306, 312, 334, 414, 415, 456, 457, 542, 555, 608, 610, 651, 655, 794, 796], "q = (1, 0, 1/2) ≡ (0, 1, 1/2)": [98, 98, 107, 107, 123, 123, 132, 132, 137, 137, 197, 197, 218, 218, 223, 223, 258, 258, 272, 272, 297, 297, 314, 314, 413, 413, 454, 454, 501, 501, 636, 636, 655, 655, 813, 813]}, "dispersion_cm-1": {"(ζ, 0, 0)": {"ζ = 0": [0, 0, 0, 71, 105, 110, 125, 135, 138, 146, 161, 198, 212, 225, 229, 234, 239, 247, 252, 260, 308, 316, 342, 344, 367, 399, 416, 428, 456, 521, 633, 646, 677, 688, 768, 806], "ζ = 1/2*": [63, 73, 105, 108, 111, 115, 122, 123, 130, 149, 163, 192, 196, 224, 236, 242, 244, 245, 251, 259, 281, 308, 348, 355, 365, 408, 419, 422, 473, 519, 616, 632, 681, 681, 783, 813], "ζ = 1": [65, 67, 87, 94, 101, 105, 122, 127, 132, 151, 181, 193, 207, 219, 225, 235, 236, 240, 242, 253, 295, 308, 326, 353, 361, 398, 415, 424, 449, 522, 600, 631, 657, 697, 823, 849]}, "(0, ζ, 0)": {"ζ = 0": [0, 0, 0, 71, 100, 105, 133, 135, 138, 157, 158, 198, 212, 218, 225, 232, 239, 247, 260, 273, 285, 308, 342, 344, 359, 399, 416, 428, 459, 521, 596, 633, 646, 696, 806, 866], "ζ = 1/2*": [33, 52, 83, 84, 102, 108, 110, 130, 136, 148, 170, 191, 213, 218, 222, 232, 240, 245, 256, 261, 289, 311, 335, 350, 359, 398, 416, 426, 453, 521, 598, 632, 652, 696, 815, 858], "ζ = 1": [65, 67, 87, 94, 101, 105, 122, 127, 132, 151, 181, 193, 207, 219, 225, 235, 236, 240, 242, 253, 295, 308, 326, 353, 361, 398, 415, 424, 449, 522, 600, 631, 657, 697, 823, 849]}, "(0, 0, ζ)": {"ζ = 0": [0, 0, 0, 71, 102, 105, 125, 134, 135, 138, 160, 198, 212, 223, 225, 239, 244, 247, 252, 260, 286, 308, 342, 348, 399, 416, 428, 456, 521, 553, 633, 646, 677, 704, 768, 806], "ζ = 1/4*": [30, 45, 71, 100, 104, 117, 117, 135, 138, 152, 158, 206, 211, 216, 232, 243, 244, 255, 260, 263, 280, 305, 332, 369, 377, 432, 437, 454, 509, 536, 628, 642, 685, 700, 773, 800], "ζ = 1/2": [56, 56, 94, 94, 111, 111, 133, 133, 136, 136, 205, 205, 220, 220, 229, 229, 263, 263, 274, 274, 295, 295, 321, 321, 419, 419, 455, 455, 506, 506, 632, 632, 692, 692, 786, 786]}}, "density_of_states": {"bin_width_cm-1": 50, "percent_of_modes": [1, 8, 18, 7, 14, 11, 6, 4, 7, 4, 4, 1, 6, 4, 0, 2, 3, 0]}, "mean_frequency_cm-1": 321, "mean_frequency_by_element_cm-1": {"K": 120, "Na": 230, "Ti": 356, "O": 407}, "debye_temperature_of_the_mean_frequency_K": 617, "widest_gap_cm-1": 50, "branch_groups": [{"branches": 34, "range_cm-1": [0, 718], "kinetic_energy_percent": {"O": 48, "K": 18, "Na": 18, "Ti": 16}}, {"branches": 2, "range_cm-1": [768, 866], "kinetic_energy_percent": {"O": 76, "Ti": 24}}], "zero_point_energy_meV_per_atom": 59.8, "vibrational_free_energy_meV_per_atom": {"50 K": 60, "100 K": 58, "200 K": 46, "298 K": 27, "600 K": -69, "1000 K": -253}, "vibrational_entropy_J_per_K_mol_atoms": {"50 K": 1.6, "100 K": 6.1, "200 K": 15.1, "298 K": 22.4, "600 K": 37.7, "1000 K": 50.0}, "isochoric_heat_capacity_J_per_K_mol_atoms": {"50 K": 3.7, "100 K": 9.6, "200 K": 16.5, "298 K": 19.9, "600 K": 23.4, "1000 K": 24.3}, "isochoric_specific_heat_at_298_K_J_per_g_K": 0.756, "mean_on_site_force_constant_N_per_m": {"K": 38, "Na": 78, "Ti": 492, "O": 198}, "rms_displacement_along_one_axis_at_298_K_Å": {"K": 0.132, "Na": 0.103, "Ti": 0.08, "O": 0.106}, "rms_displacement_along_one_axis_at_0_K_Å": {"K": 0.063, "Na": 0.06, "Ti": 0.04, "O": 0.062}, "rms_displacement_by_axis_at_298_K_Å": {"K": {"a": 0.138, "b": 0.138, "c": 0.117}, "Na": {"a": 0.098, "b": 0.102, "c": 0.105}, "Ti": {"a": 0.087, "b": 0.083, "c": 0.068}, "O": {"a": 0.105, "b": 0.116, "c": 0.093}}}, "structure": {"cell": {"a": 5.763, "b": 10.953, "c": 5.457, "beta": 97.42}, "sites": [["K", "4e", 0, 0.237, 0.25], ["Na", "4e", 0, 0.9227, 0.25], ["Ti", "4e", 0, 0.5532, 0.25], ["O", "4e", 0, 0.7142, 0.25], ["O", "8f", 0.215, 0.4755, 0.4959]], "relaxed_in": "r²SCAN", "starting_structure": "a calculated one from the Materials Project"}, "ground_state": {"method": "r²SCAN", "program": "dft", "energy_above_hull_meV_per_atom": 0, "magnetic_order": "none"}, "notes_on_the_results": {"notes": ["The zone's boundary is listed only where a wave doubles the cell. The softest mode there has 37% of its kinetic energy on K, 34% on O and 19% on Ti, and moves the atoms mostly along a."]}, "run_times": {"this_property": ["r²SCAN single point, 88 runs: from 15 s (12 atoms, 64 k-points) to 63 s (24 atoms, 32 k-points) on 4 vCPUs, summing to 52 min.", "r²SCAN DFPT permittivity and Born charges with their ground state (12 atoms, 64 k-points, further k-points of its own for the field's response): 13 s on 16 vCPUs (AMD EPYC).", "phonopy, phonon spectrum and thermal properties from given force constants (12 atoms): 6 s on 4 vCPUs (AMD EPYC).", "phonopy, phonon density of states from given force constants (12 atoms): 4 s on 4 vCPUs (AMD EPYC).", "phonopy, phonon dispersion from given force constants (12 atoms): 2 s on 4 vCPUs (AMD EPYC).", "Together these used 3.5 vCPU-hours."]}}